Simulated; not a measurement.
{"formula": "Mg15Cu", "space_group": "P-6m2", "property": "optical response and colour of a metal", "method": {"name": "r²SCAN", "program": "dft", "known_error": "In our tests on 21 metals, its reflectance near 633 nm missed the measured one by 4 percentage points in the median, but by 19 to 28 in copper, TiN and AuAl₂, and in an earlier test by 38 in VN."}, "notes": ["The spectrum is that of independent particles, without local fields or spin–orbit coupling. The free electrons' damping isn't calculated, but taken as 0.1 eV. The transitions between bands are smeared by 0.1 eV, and their lifetimes, which would smooth peaks and dips, are left out.", "A reflectance is a flat surface's at normal incidence, and the colour is that of its mirror reflection in daylight. They and ε are means over polarisations. The film is free-standing and has that mean ε, and the sunlight is AM1.5G. The sphere is far smaller than the wavelength, and a value for a range is a mean over photon energy.", "The lowest plasmon is taken as the first energy at which ε₁ rises through zero with an ε₂ under 2, or under 5 if that zero is sharp. The strongest peak of energy loss can lie far higher. Over 8 eV ε₁ often grazes zero, so the plasmon can be many eV wide, and another zero could have counted. Its energy hasn't been tested against measurement."], "structure": {"cell": {"a": 6.275, "c": 10.093}, "sites": [["Mg", "1a", 0, 0, 0], ["Mg", "2h", "1/3", "2/3", 0.2464], ["Mg", "3j", 0.5018, 0.4982, 0], ["Mg", "3k", 0.4975, 0.5025, 0.5], ["Mg", "6n", 0.837, 0.163, 0.2602], ["Cu", "1b", 0, 0, 0.5]], "relaxed_in": "r²SCAN", "starting_structure": "a calculated one from the Materials Project"}, "values": {"unscreened_plasma_energy_of_free_electrons_eV": 6.06, "least_unscreened_plasma_energy_over_polarisations_eV": 5.94, "polarisation_of_plasmon_and_onset": "none, as they are those of the mean ε", "lowest_plasmon_eV": 11.03, "interband_onset_eV": null, "reflectance_percent": {"450 nm": 90, "550 nm": 91, "633 nm": 91, "650 nm": 91}, "permittivity_at_633_nm": {"ε1": -34, "ε2": 10}, "interband_ε2": {"0.5 eV": 29, "0.75 eV": 66, "1 eV": 141, "1.25 eV": 63, "1.5 eV": 29, "2 eV": 9.0, "3 eV": 2.8, "5 eV": 0.6}, "plasmonic_quality_−ε1/ε2_at_633_nm": 3.3, "colour_CIELAB": {"L*": 96, "a*": 0, "b*": 1, "C*": 1}, "sunlight_absorbed_by_an_opaque_piece_percent": 12, "daylight_through_a_10_nm_film_percent": 23, "width_of_hyperbolic_range_eV": 0.0, "absorption_of_a_small_sphere_in_water_um2_per_um3": {"400 to 700 nm": 4.8, "700 to 1350 nm": 1.0}, "mean_interband_ε2_from_800_to_2500_nm": 72}, "ground_state": {"method": "r²SCAN", "program": "dft", "energy_above_hull_meV_per_atom": 41, "magnetic_order": "none"}, "notes_on_the_results": {"notes": ["The free electrons' plasma energy is 6.06 eV (5.9 across c and 6.3 along c). The mean ε₁ first rises through zero at 0.71 eV, but with an ε₂ of 60 that is too damped to count as a plasmon. The lowest zero that is sharp, or has little loss, is the plasmon at 11.03 eV.", "Up to 8 eV, the mean ε₂ of the transitions between bands has a local peak of 148 at 1.0 eV. It is already over 1 at 0.3 eV, the lowest energy that is looked at, so no onset is given. But it falls under 1 higher up. Counting only energies below 5 eV, it stays there longest from 4.22 eV, and that stretch lasts up to 20 eV, as far as is looked. A clear window, in which it stays under 1 just above the plasmon, is looked for only where the plasmon lies under 5 eV.", "The absorption of a small sphere of it in water has no strong, clear peak between 0.5 and 5 eV, but rises to 505 μm² per μm³ by 5 eV. The sphere's plasmon needs ε₁ near −3.5 and a small ε₂.", "From 0.85 eV to 0.93 eV, ε₁ is negative for one polarisation and positive for another. But to count as hyperbolic it has to be larger in size than ε₂ in both, and no such range is 0.05 eV wide. Within that stretch it comes nearest at 0.89 eV, where ε is 23 + 135i across c and −20 + 148i along c."]}, "run_times": {"this_property": ["r²SCAN single point with independent-particle optics (16 atoms, 245 k-points, 190 bands, k·p interpolation between the k-points): 3.2 min on 4 vCPUs (AMD EPYC)."]}}